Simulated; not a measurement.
{"material": "β-Al₀.₅In₀.₂₅Ga₁.₂₅O₃/β-Al₀.₅In₀.₅GaO₃ on β-Ga₂O₃(001)", "family": "junctions of β-Ga₂O₃'s alloys", "design": {"substrate": "beta-Ga2O3", "face": "001", "first": "beta-Al0.5In0.25Ga1.25O3", "second": "beta-Al0.5In0.5GaO3"}, "junction": "β-Al₀.₅In₀.₂₅Ga₁.₂₅O₃/β-Al₀.₅In₀.₅GaO₃ on β-Ga₂O₃(001)", "structure": "β-gallia", "substrate": "β-Ga₂O₃", "face": "(001)", "method": {"program": "dft", "version": "0.2.0 for most permittivities and relaxations of superlattices", "settings": "PAW at 520 eV. Each layer is relaxed in r²SCAN as a strained bulk crystal. Its band edges are those of a dielectric-dependent hybrid, which is PBE0 with its share of exact exchange set once to the inverse of the layer's electronic permittivity in r²SCAN. r²SCAN adds the shifts from a finer k-mesh and from spin–orbit coupling. The potentials at the atoms of an r²SCAN superlattice line up the two layers, whose middles are held while the interfaces relax, and the barriers are the mean of its two interfaces'."}, "check_against_measurements": {"summary": "The barrier for electrons was compared with 10 measured junctions of β-(Al,Ga)₂O₃ on β-Ga₂O₃ (Bhuiyan et al., 2020, 2021 and 2023; Wakabayashi et al., 2018), each a valence offset from photoemission plus measured gaps, with up to 52% Al, which was rounded to eighths. Its mean error was 0.07 eV in a value and 0.12 eV in a change between two junctions, but nine of the ten come from one laboratory and are uncertain by 0.15 to 0.2 eV, and four are on (100), which isn't offered here since its calculated value depends by up to 0.2 eV on where the alloy's cell is cut. The barrier for holes, on which the type of alignment rests, failed its check, and the face's effect, alloys with In or more Al, other substrates and the gaps are unchecked.", "properties": {"barrier for electrons": {"bar": "met", "least_change_taken_as_resolved": "0.2 eV"}}, "failed": {"barrier for holes": "an error in a change of 0.133 eV, against a bar of 0.06 and 0.125 for predicting no change"}}, "warnings": "An alloy is one small ordered cell, the interfaces are undoped, and the atoms don't vibrate. Whether a layer could be grown, or would relax its strain, separate or take another structure, is untested.", "definitions": "The barrier for electrons is the second layer's conduction edge less the first's, and that for holes is the first's valence edge less the second's. Of the four methods, the last is the result, and the only one that the check against measurements speaks of. The substrate only sets the lattice in the plane. Strain is positive under tension, against a lattice that in an alloy is interpolated linearly between calculated ones.", "barriers_from_the_first_layer_into_the_second_eV": {"r²SCAN": {"electrons": -0.177, "holes": -0.111}, "HSE06": {"electrons": -0.194, "holes": -0.121}, "dielectric-dependent hybrid": {"electrons": -0.206, "holes": -0.138}, "that hybrid with spin–orbit coupling": {"electrons": -0.206, "holes": -0.138}}, "calculated_alignment": "straddling (type I)", "layers": [{"material": "β-Al₀.₅In₀.₂₅Ga₁.₂₅O₃", "is_an_ordered_model_of_an_alloy": true, "strains_along_the_cell_vectors_in_the_plane_percent": [-0.57, -0.49], "principal_strains_in_the_plane_percent": [-0.57, -0.49], "strain_along_the_growth_percent": 0.54, "mean_bonds_A": {"In–O": 2.132, "Al–O": 1.954, "Ga–O": 1.995, "Ga–O in tetrahedra": 1.845}, "electronic_permittivity_r2scan": 3.6, "share_of_exact_exchange": 0.278, "orbitals_of_the_edges_r2scan": {"valence": {"O 2p": 0.982, "Ga 3d": 0.009}, "conduction": {"O 2s": 0.294, "O 2p": 0.065, "In 5s": 0.137, "Al 3s": 0.076, "Ga 4s": 0.414, "Ga 4p": 0.009}}, "gap_eV": {"r²SCAN": 3.051, "HSE06": 4.152, "dielectric-dependent hybrid": 5.158, "that hybrid with spin–orbit coupling": 5.159}, "structure_before_relaxing_A": {"symbols": ["O", "O", "O", "O", "O", "O", "O", "O", "O", "O", "O", "O", "In", "Al", "Ga", "Al", "Ga", "Ga", "Ga", "Ga"], "cell": [[12.254, 0.0, 0.0], [0.0, 3.039, 0.0], [-1.350097, 0.0, 5.674144]], "positions": [[1.873399, 0.0, 0.624156], [8.000399, 1.5195, 0.624156], [5.731009, 0.0, 1.458255], [11.858009, 1.5195, 1.458255], [9.544065, 0.0, 2.479601], [3.417065, 1.5195, 2.479601], [1.359837, 0.0, 3.194543], [7.486837, 1.5195, 3.194543], [5.172894, 0.0, 4.215889], [-0.954106, 1.5195, 4.215889], [9.030503, 0.0, 5.049988], [2.903503, 1.5195, 5.049988], [7.663709, 0.0, 1.781681], [1.536709, 1.5195, 1.781681], [3.240193, 0.0, 3.892463], [9.367193, 1.5195, 3.892463], [10.87437, 0.0, 1.163199], [4.74737, 1.5195, 1.163199], [0.029533, 0.0, 4.510944], [6.156533, 1.5195, 4.510944]]}, "structure_after_relaxing_A": {"symbols": ["O", "O", "O", "O", "O", "O", "O", "O", "O", "O", "O", "O", "In", "Al", "Ga", "Al", "Ga", "Ga", "Ga", "Ga"], "cell": [[12.254, 0.0, 0.0], [0.0, 3.039, 0.0], [-1.357495, 0.0, 5.686723]], "positions": [[1.833737, -0.0, 0.675448], [8.086877, 1.5195, 0.486516], [5.567085, -0.0, 1.373187], [11.932303, 1.5195, 1.487294], [9.687094, 0.0, 2.614732], [3.297608, 1.5195, 2.429981], [1.309746, -0.0, 3.155807], [7.592457, 1.5195, 3.369727], [5.117476, -0.0, 4.146553], [-0.941034, 1.5195, 4.277917], [9.189158, 0.0, 5.091398], [2.829021, 1.5195, 4.983509], [7.647793, 0.0, 1.826284], [1.483876, 1.5195, 1.797271], [3.184284, -0.0, 3.826205], [9.480741, 1.5195, 3.991919], [10.934995, -0.0, 1.208879], [4.576566, 1.5195, 1.082319], [0.049668, -0.0, 4.56058], [6.105603, 1.5195, 4.481702]]}}, {"material": "β-Al₀.₅In₀.₅GaO₃", "is_an_ordered_model_of_an_alloy": true, "strains_along_the_cell_vectors_in_the_plane_percent": [-2.02, -1.97], "principal_strains_in_the_plane_percent": [-2.02, -1.97], "strain_along_the_growth_percent": 1.73, "mean_bonds_A": {"In–O": 2.13, "Al–O": 1.955, "Ga–O in tetrahedra": 1.841}, "electronic_permittivity_r2scan": 3.63, "share_of_exact_exchange": 0.276, "orbitals_of_the_edges_r2scan": {"valence": {"O 2p": 0.984, "Ga 3d": 0.01}, "conduction": {"O 2s": 0.281, "O 2p": 0.089, "In 5s": 0.232, "In 5p": 0.013, "Al 3s": 0.072, "Ga 4s": 0.302, "Ga 4p": 0.009}}, "gap_eV": {"r²SCAN": 2.763, "HSE06": 3.837, "dielectric-dependent hybrid": 4.813, "that hybrid with spin–orbit coupling": 4.815}, "structure_before_relaxing_A": {"symbols": ["O", "O", "O", "O", "O", "O", "O", "O", "O", "O", "O", "O", "In", "Al", "In", "Al", "Ga", "Ga", "Ga", "Ga"], "cell": [[12.254, 0.0, 0.0], [0.0, 3.039, 0.0], [-1.325409, 0.0, 5.788433]], "positions": [[1.876115, 0.0, 0.636728], [8.003115, 1.5195, 0.636728], [5.737354, 0.0, 1.487627], [11.864354, 1.5195, 1.487627], [9.554854, 0.0, 2.529545], [3.427854, 1.5195, 2.529545], [1.373737, 0.0, 3.258888], [7.500737, 1.5195, 3.258888], [5.191237, 0.0, 4.300806], [-0.935763, 1.5195, 4.300806], [9.052476, 0.0, 5.151705], [2.925476, 1.5195, 5.151705], [7.671462, 0.0, 1.817568], [1.544462, 1.5195, 1.817568], [3.257129, 0.0, 3.970865], [9.384129, 1.5195, 3.970865], [10.879431, 0.0, 1.186629], [4.752431, 1.5195, 1.186629], [0.04916, 0.0, 4.601804], [6.17616, 1.5195, 4.601804]]}, "structure_after_relaxing_A": {"symbols": ["O", "O", "O", "O", "O", "O", "O", "O", "O", "O", "O", "O", "In", "Al", "In", "Al", "Ga", "Ga", "Ga", "Ga"], "cell": [[12.254, 0.0, 0.0], [0.0, 3.039, 0.0], [-1.319117, 0.0, 5.817896]], "positions": [[1.738834, -0.0, 0.640081], [8.173853, 1.5195, 0.595891], [5.606272, -0.0, 1.463696], [11.862342, 1.5195, 1.456907], [9.720097, 0.0, 2.680736], [3.267965, 1.5195, 2.35381], [1.214786, -0.0, 3.13716], [7.666918, 1.5195, 3.464086], [5.328612, 0.0, 4.3542], [-0.927459, 1.5195, 4.360989], [9.19605, 0.0, 5.177815], [2.76103, 1.5195, 5.222005], [7.685194, -0.0, 1.931999], [1.407566, 1.5195, 1.752576], [3.249689, 0.0, 3.885897], [9.527317, 1.5195, 4.06532], [10.880198, -0.0, 1.184404], [4.627253, 1.5195, 1.117411], [0.054685, 0.0, 4.633492], [6.307631, 1.5195, 4.700485]]}}], "superlattice": {"thicknesses_A": {"β-Al₀.₅In₀.₂₅Ga₁.₂₅O₃": 14.2, "β-Al₀.₅In₀.₅GaO₃": 14.5}, "atoms_held": [1, 4, 7, 10, 13, 16, 19, 21, 23, 25, 26, 28, 31, 34, 37, 39, 41, 44, 46, 48, 51, 53, 54, 56, 58, 60, 63, 66, 69, 72, 75, 78, 80, 82, 85, 88, 91, 93, 95, 98], "structure_before_relaxing_A": {"symbols": ["O", "O", "O", "O", "O", "O", "O", "O", "O", "O", "O", "O", "O", "O", "O", "O", "O", "O", "O", "O", "O", "O", "O", "O", "O", "O", "O", "O", "O", "O", "In", "In", "In", "Al", "Al", "Al", "Ga", "Ga", "Al", "Al", "Ga", "Ga", "Ga", "Ga", "Ga", "Ga", "Ga", "Ga", "Ga", "Ga", "O", "O", "O", "O", "O", "O", "O", "O", "O", "O", "O", "O", "O", "O", "O", "O", "O", "O", "O", "O", "O", "O", "O", "O", "O", "O", "O", "O", "O", "O", "In", "In", "Al", "Al", "In", "In", "In", "Al", "Al", "Al", "Ga", "Ga", "Ga", "Ga", "Ga", "Ga", "Ga", "Ga", "Ga", "Ga"], "cell": [[12.254, 0.0, 0.0], [0.0, 3.039, 0.0], [5.56247, 0.0, 28.761548]], "positions": [[1.833737, 0.0, 0.675448], [12.730242, 0.0, 6.362171], [11.372747, 0.0, 12.048894], [8.086877, 1.5195, 0.486516], [6.729382, 1.5195, 6.173239], [5.371887, 1.5195, 11.859962], [5.567085, 0.0, 1.373187], [4.20959, 0.0, 7.05991], [2.852095, 0.0, 12.746633], [11.932303, 1.5195, 1.487294], [10.574808, 1.5195, 7.174017], [9.217313, 1.5195, 12.86074], [9.687094, 0.0, 2.614732], [8.329599, 0.0, 8.301455], [6.972104, 0.0, 13.988178], [3.297608, 1.5195, 2.429981], [1.940113, 1.5195, 8.116704], [12.836618, 1.5195, 13.803427], [1.309746, 0.0, 3.155807], [12.206251, 0.0, 8.84253], [7.592457, 1.5195, 3.369727], [6.234962, 1.5195, 9.05645], [5.117476, 0.0, 4.146553], [3.759981, 0.0, 9.833276], [11.312966, 1.5195, 4.277917], [9.955471, 1.5195, 9.96464], [9.189158, 0.0, 5.091398], [7.831663, 0.0, 10.778121], [2.829021, 1.5195, 4.983509], [13.725526, 1.5195, 10.670232], [7.647793, 0.0, 1.826284], [6.290298, 0.0, 7.513007], [4.932803, 0.0, 13.19973], [1.483876, 1.5195, 1.797271], [12.380381, 1.5195, 7.483994], [11.022886, 1.5195, 13.170717], [3.184284, 0.0, 3.826205], [14.080789, 0.0, 9.512928], [9.480741, 1.5195, 3.991919], [8.123246, 1.5195, 9.678642], [10.934995, 0.0, 1.208879], [9.5775, 0.0, 6.895602], [8.220005, 0.0, 12.582325], [4.576566, 1.5195, 1.082319], [3.219071, 1.5195, 6.769042], [14.115576, 1.5195, 12.455765], [12.303668, 0.0, 4.56058], [10.946173, 0.0, 10.247303], [6.105603, 1.5195, 4.481702], [4.748108, 1.5195, 10.168425], [9.939538, 0.0, 17.765836], [8.620421, 0.0, 23.583733], [4.120557, 1.5195, 17.721646], [15.05544, 1.5195, 23.539543], [13.806976, 0.0, 18.589452], [12.487859, 0.0, 24.407348], [7.809046, 1.5195, 18.582662], [6.489929, 1.5195, 24.400558], [5.666801, 0.0, 19.806492], [16.601684, 0.0, 25.624388], [11.468669, 1.5195, 19.479566], [10.149552, 1.5195, 25.297462], [10.734607, 0.0, 14.44502], [9.41549, 0.0, 20.262916], [8.096373, 0.0, 26.080812], [4.932739, 1.5195, 14.771946], [15.867622, 1.5195, 20.589842], [14.548505, 1.5195, 26.407738], [14.848433, 0.0, 15.662059], [13.529316, 0.0, 21.479956], [12.210199, 0.0, 27.297852], [8.592362, 1.5195, 15.668849], [7.273245, 1.5195, 21.486744], [5.954128, 1.5195, 27.304641], [6.461871, 0.0, 16.485675], [5.142754, 0.0, 22.30357], [16.077637, 0.0, 28.121466], [12.280851, 1.5195, 16.529865], [10.961734, 1.5195, 22.347761], [9.642617, 1.5195, 28.165656], [15.885898, 0.0, 19.057754], [14.566781, 0.0, 24.87565], [9.60827, 1.5195, 18.878332], [8.289153, 1.5195, 24.696228], [12.76951, 0.0, 15.193756], [11.450393, 0.0, 21.011652], [10.131276, 0.0, 26.829549], [6.793138, 1.5195, 15.37318], [5.474021, 1.5195, 21.191075], [16.408904, 1.5195, 27.008972], [6.826902, 0.0, 18.31016], [5.507785, 0.0, 24.128056], [12.827957, 1.5195, 18.243166], [11.50884, 1.5195, 24.061063], [9.574506, 0.0, 15.941352], [8.255389, 0.0, 21.759248], [6.936272, 0.0, 27.577144], [3.573452, 1.5195, 16.008344], [14.508335, 1.5195, 21.82624], [13.189218, 1.5195, 27.644136]]}, "structure_after_relaxing_A": {"symbols": ["O", "O", "O", "O", "O", "O", "O", "O", "O", "O", "O", "O", "O", "O", "O", "O", "O", "O", "O", "O", "O", "O", "O", "O", "O", "O", "O", "O", "O", "O", "In", "In", "In", "Al", "Al", "Al", "Ga", "Ga", "Al", "Al", "Ga", "Ga", "Ga", "Ga", "Ga", "Ga", "Ga", "Ga", "Ga", "Ga", "O", "O", "O", "O", "O", "O", "O", "O", "O", "O", "O", "O", "O", "O", "O", "O", "O", "O", "O", "O", "O", "O", "O", "O", "O", "O", "O", "O", "O", "O", "In", "In", "Al", "Al", "In", "In", "In", "Al", "Al", "Al", "Ga", "Ga", "Ga", "Ga", "Ga", "Ga", "Ga", "Ga", "Ga", "Ga"], "cell": [[12.254, 0.0, 0.0], [0.0, 3.039, 0.0], [5.56247, 0.0, 28.761548]], "positions": [[1.779924, -0.0, 0.651273], [12.730242, 0.0, 6.362171], [11.342698, -0.0, 12.030142], [8.190288, 1.5195, 0.538188], [6.729382, 1.5195, 6.173239], [5.349439, 1.5195, 11.872401], [5.597377, 0.0, 1.359945], [4.20959, 0.0, 7.05991], [2.86893, -0.0, 12.810079], [11.899629, 1.5195, 1.473802], [10.574808, 1.5195, 7.174017], [9.192608, 1.5195, 12.827875], [9.699798, 0.0, 2.625719], [8.329599, 0.0, 8.301455], [6.996654, 0.0, 14.000437], [3.279675, 1.5195, 2.436192], [1.940113, 1.5195, 8.116704], [12.833243, 1.5195, 13.697416], [1.297769, -0.0, 3.147023], [12.206251, 0.0, 8.84253], [7.594572, 1.5195, 3.380501], [6.234962, 1.5195, 9.05645], [5.114605, 0.0, 4.13434], [3.759981, 0.0, 9.833276], [11.316429, 1.5195, 4.290979], [9.955471, 1.5195, 9.96464], [9.189158, 0.0, 5.091398], [7.816016, -0.0, 10.769643], [2.829021, 1.5195, 4.983509], [13.745208, 1.5195, 10.664746], [7.666284, -0.0, 1.852124], [6.290298, 0.0, 7.513007], [4.962657, 0.0, 13.227643], [1.455799, 1.5195, 1.763372], [12.380381, 1.5195, 7.483994], [10.984263, 1.5195, 13.139097], [3.163975, -0.0, 3.823928], [14.080789, 0.0, 9.512928], [9.494847, 1.5195, 3.99145], [8.123246, 1.5195, 9.678642], [10.91114, 0.0, 1.170605], [9.5775, 0.0, 6.895602], [8.208969, -0.0, 12.573195], [4.582481, 1.5195, 1.132676], [3.219071, 1.5195, 6.769042], [14.167978, 1.5195, 12.426279], [12.303668, 0.0, 4.56058], [10.938242, 0.0, 10.235156], [6.105603, 1.5195, 4.481702], [4.752996, 1.5195, 10.168731], [9.944952, -0.0, 17.774988], [8.620421, 0.0, 23.583733], [4.152345, 1.5195, 17.733541], [15.05544, 1.5195, 23.539543], [13.806976, 0.0, 18.589452], [12.495129, 0.0, 24.388875], [7.809046, 1.5195, 18.582662], [6.48972, 1.5195, 24.396925], [5.666801, 0.0, 19.806492], [16.611594, 0.0, 25.626381], [11.468669, 1.5195, 19.479566], [10.15153, 1.5195, 25.300744], [10.775036, -0.0, 14.492173], [9.41549, 0.0, 20.262916], [8.094159, 0.0, 26.072355], [4.956967, 1.5195, 14.767363], [15.867622, 1.5195, 20.589842], [14.563188, 1.5195, 26.397728], [14.886959, 0.0, 15.695426], [13.529316, 0.0, 21.479956], [12.206267, 0.0, 27.248097], [8.603626, 1.5195, 15.67492], [7.273245, 1.5195, 21.486744], [5.973882, 1.5195, 27.319351], [6.46737, -0.0, 16.492415], [5.142754, 0.0, 22.30357], [16.105664, 0.0, 28.116453], [12.292525, 1.5195, 16.541967], [10.961734, 1.5195, 22.347761], [9.595989, 1.5195, 28.168071], [15.885898, 0.0, 19.057754], [14.57094, 0.0, 24.872447], [9.60827, 1.5195, 18.878332], [8.290298, 1.5195, 24.697052], [12.821373, 0.0, 15.225507], [11.450393, 0.0, 21.011652], [10.119524, -0.0, 26.841588], [6.800359, 1.5195, 15.388804], [5.474021, 1.5195, 21.191075], [16.428336, 1.5195, 27.003325], [6.825324, -0.0, 18.319347], [5.507785, 0.0, 24.128056], [12.83029, 1.5195, 18.254791], [11.50884, 1.5195, 24.061063], [9.588245, -0.0, 15.958788], [8.255389, 0.0, 21.759248], [6.959812, 0.0, 27.585713], [3.61513, 1.5195, 16.018139], [14.508335, 1.5195, 21.82624], [13.177739, 1.5195, 27.601481]]}}, "run_times": ["r²SCAN relaxation of a strained layer in the DFT code, 2 runs (20 atoms): 33 to 42 s each on 16 vCPUs (AMD EPYC, Intel Xeon).", "r²SCAN bands and permittivity of a strained layer in the DFT code, 2 runs (20 atoms): 69 to 156 s each on 16 vCPUs (AMD EPYC).", "r²SCAN, HSE06, dielectric-dependent hybrid and spin–orbit levels of a strained layer in the DFT code, 2 runs (20 atoms): 65 to 87 s each on 16 vCPUs (AMD EPYC).", "r²SCAN relaxation of the superlattice (100 atoms): 81 s on 16 vCPUs (AMD EPYC)."]}